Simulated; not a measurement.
{"formula": "PuF4", "space_group": "Fmmm", "property": "band gap", "method": {"name": "HSE06, without phonons or spin–orbit coupling", "program": "dft", "known_error": "We have no test on such magnets, and in our tests on four magnetic dioxides of actinides HSE06 missed the measured gap by 0.3 eV on average."}, "notes": ["Whether the gap is direct is judged in the zone of the magnetic cell, which is twice as large as the crystal's primitive cell and folds its bands.", "Spin–orbit coupling, which is left out, splits a partly filled f shell, and may change this gap markedly.", "The remaining notes are on the crystal's structure and ground state.", "A partly filled 5f shell has several states in r²SCAN, and a calculation can end in one that is up to 0.1 eV per atom above the lowest, with another gap and another ranking of the magnetic orders. An order of the 5f electrons can distort a crystal far more here than it really does: in our tests it strained a cubic one by 3.5%.", "r²SCAN puts the filled 5f levels of plutonium too high and the empty ones too low, so the real gap may be much wider than r²SCAN's, as it was by 1.5 to 2 eV in our tests of three dioxides.", "r²SCAN+rVV10 can choose the wrong magnetic order, or give one to a crystal that really has none."], "caution": "The crystal's structure or ground state is in some doubt; see the notes after the results.", "structure": {"cell": {"a": 4.742, "b": 6.972, "c": 7.576}, "sites": [["Pu", "4a", 0, 0, 0], ["F", "8d", 0.25, 0, 0.25], ["F", "8h", 0, 0.3114, 0]], "relaxed_in": "r²SCAN+rVV10", "starting_structure": "a calculated one from the Open Quantum Materials Database"}, "values": {"band_gap_eV": 3.91, "gap_type": "indirect", "least_direct_gap_eV": 3.97, "band_gap_with_spin_orbit_eV": null}, "ground_state": {"method": "r²SCAN+rVV10", "program": "dft", "energy_above_hull_meV_per_atom": 73, "band_gap_eV": 1.63, "band_gap_with_spin_orbit_eV": 1.68, "magnetic_order": "antiferromagnetic"}, "notes_on_the_results": {"notes": ["HSE06 with spin–orbit coupling isn't set up here for magnets. The change that the coupling makes in r²SCAN+rVV10 would leave a gap of 3.96 eV, but what it does to this partly filled shell there needn't hold in HSE06.", "The remaining notes are on the crystal's structure and ground state.", "The crystal's relaxation began in space group I4/mmm with 5 atoms in the primitive cell, and didn't keep that symmetry.", "The crystal lies 73 meV per atom above another structure of this formula, one from the Materials Project in space group C2/c.", "The ground state's moments on plutonium are the spins alone, without the orbital moments that spin–orbit coupling brings. The real moments on plutonium, and their order, may be quite different, or they may vanish."]}, "run_times": {"this_property": ["HSE06 single point with band energies, 2 runs (10 atoms, 54 k-points, bands at 9 k-points, spin-polarised): 1.8 to 1.9 min each on 16 vCPUs (AMD EPYC).", "PBEsol+U single point, 2 runs (10 atoms, 3×3×3 k-mesh, spin-polarised): 5 to 8 s each on 4 vCPUs (AMD EPYC).", "PBEsol+U search for the lowest filling of the orbitals (10 atoms, 3×3×3 k-mesh, spin-polarised, light settings): 11 s on 4 vCPUs (AMD EPYC).", "Together these used 60 vCPU-minutes."]}}